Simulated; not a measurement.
{"step": "SiClI* → SiI* + Cl*", "face": "CoSi₂(111)", "about": "Part of a network of reactions for the thermal atomic layer deposition of CoSi2 on itself. The slab was cut from the crystal at rev-vdW-DF2's lattice (a = 5.349 Å), and is 10.7 Å thick, with its lowest 50% of atoms held and Si outermost. In rev-vdW-DF2 it had the lowest surface energy of 18 endings of 9 low-index faces that aren't polar, each in its smallest cell, at chemical potentials midway between those of the film's equilibria with its two neighbouring solids. In rev-vdW-DF2's tests of this slab with Cl, CO and an adatom, a finer k-mesh than the energies' moved an energy of adsorption by up to 0.02 eV (1.6%), a wider cell (where the site was the same) by 0.01 eV (1.2%), and more held layers by 0.09 eV (7.5%), where the percentages are of those energies' mean size.", "method": "Plane-wave PAW DFT in our DFT code. rev-vdW-DF2 made the structures and vibrations, from starts that learned potentials proposed, and r²SCAN+rVV10, optB88-vdW and RPBE are single points on those structures. optB88-vdW is close kin to rev-vdW-DF2, so their agreement shows little, and RPBE has no dispersion, so it binds large fragments too weakly. A star marks what is adsorbed. Each fragment is alone in its cell on a clean face, where a film that grows is crowded and rough. Energies are electronic, with no zero-point energy unless they say so. The slab is Co36Si72, with its lowest 54 atoms held, in a cell of 1.12 nm² by 27.5 Å, with a dipole correction. Its k-mesh is 2×2 shifted for structures and 3×3 shifted for energies, which are extrapolated from a Gaussian smearing of 0.2 eV. Each energy had a search for lower electronic states. rev-vdW-DF2's also tested for a magnet, and the other methods have spin only where it found one. Wavenumbers are with the slab held still, so by the reduced mass the stretch of a bond to one of its atoms is too low, by up to about half where that atom is much the lighter. Reactants and products are each at their lowest found, and apart, from runs that aren't among those timed here. Atoms count as bonded within 1.22 times the sum of their covalent radii plus 0.1 Å, and hollows of different stacking aren't told apart.", "search": "The learned potential PET-MAD began 18 scans and 40 guesses with the bonds half made, and refined the lowest, which it also tried at 24 other places. Another learned potential climbed from 32 copies of the lowest tops. DFT tried 4 of the lowest paths, and a lower one may exist. Moves between sites and conformers are taken to be faster than the step. One calculator jumped between all these structures, which is the likely cause of any warning on its trajectory's energy.", "known_errors": ["Against 15 barriers of small molecules on Ru, Rh, Ir and NiAl, derived from measurements (three are those of functionals that match molecular beams, one of them RPBE), the mean absolute error was 0.41 eV (46% of the mean size) in rev-vdW-DF2, 0.50 (55%) in r²SCAN+rVV10, 0.35 (39%) in optB88-vdW and 0.16 (18%) in RPBE. On average rev-vdW-DF2 put the 7 from the gas 0.56 eV (77%) too low, the 5 splittings on the surface 0.29 eV (31%) too low and the 3 recombinations 0.28 eV (22%) too high. In rev-vdW-DF2, 29 differences between them of over 0.2 eV (0.87 on average) were 58% off, and 86% had the right sign. So rev-vdW-DF2 missed our pass mark (0.2 eV and 25%, with differences under 50% off and 85% right in sign). RPBE met it. Trends between faces are barely tested. No measured case had a halogen, a precursor or a large ligand, or was on Mo or a silicide.", "A random 162 steps were searched again on PET-MAD alone, about three times as hard and from another seed. In rev-vdW-DF2 its top was over 0.1 eV lower (about 14% of a typical barrier) in 24, and that much higher in 11. Only 10 of the lower ones were converged saddles that lead to the products, and those were at most 0.5 eV lower.", "As a test of the program alone, VASP made r²SCAN+rVV10 single points on the same structures for 1099 steps of smaller fragments without spin. Its barriers differed from our DFT code's by a mean 0.004 eV (0.6% of their mean size), and by at most 0.03."], "outcome": "The top is a saddle that was converged on DFT's forces, with a negative curvature along its mode. DFT relaxations from its two sides gave the structures before and after it. Those could stop at 0.05 eV/Å, so either may be a shelf and no true minimum.", "top_above_the_reactants_eV": {"rev-vdW-DF2": 0.66, "r²SCAN+rVV10": 0.75, "optB88-vdW": 0.67, "RPBE": 0.69, "range": "0.09 eV, 13% of their mean size (0.09 eV without RPBE)"}, "reaction_energy_eV": {"rev-vdW-DF2": 0.01, "r²SCAN+rVV10": -0.26, "optB88-vdW": 0.16, "RPBE": -0.11, "range": "0.42 eV, 311% of their mean size (0.42 eV without RPBE)", "signs": "differ"}, "rates": {"about": "By transition-state theory, at kT/h over the highest in free energy of the top and the two sides, with no tunnelling, diffusion or count of equivalent paths. Where two fragments meet, a constant is per site, and is to be multiplied by both coverages. The adsorbate's atoms vibrate harmonically on a rigid slab, with imaginary modes and those under 50 cm⁻¹ raised to that, which understates the entropy of what is loosely bound.", "°C": [200, 300, 400], "forward": {"rev-vdW-DF2_zero_point_change_to_the_top_eV": -0.02, "rev-vdW-DF2_prefactor_over_the_top_at_300_°C_per_s": "4.5e+12", "log10_rate_constant_per_s": {"rev-vdW-DF2": [5.9, 7.1, 7.9], "r²SCAN+rVV10": [4.9, 6.3, 7.3], "optB88-vdW": [5.8, 7.0, 7.9], "RPBE": [5.5, 6.8, 7.7], "range": [1.0, 0.8, 0.6], "range_without_RPBE": [1.0, 0.8, 0.6]}}, "backward": {"rev-vdW-DF2_zero_point_change_to_the_top_eV": -0.02, "rev-vdW-DF2_prefactor_over_the_top_at_300_°C_per_s": "8.0e+12", "log10_rate_constant_per_s": {"rev-vdW-DF2": [6.1, 7.3, 8.2], "r²SCAN+rVV10": [2.3, 4.2, 5.5], "optB88-vdW": [7.7, 8.6, 9.3], "RPBE": [4.5, 6.0, 7.1], "range": [5.4, 4.4, 3.8], "range_without_RPBE": [5.4, 4.4, 3.8]}}}, "in_rev-vdW-DF2": {"apart": {"SiClI*": "Si to 1 Co and 1 Si", "Cl*": "Cl to 1 Co and 1 Si", "SiI*": "Si to 3 Co and 4 Si"}, "along_the_path": {"before": {"eV_against_the_top_on_the_structures_mesh": -0.65, "parting_Cl1–Si2_Å": 2.09, "bonded": "Si to 1 Co and 1 Si"}, "top": {"eV_against_the_top_on_the_structures_mesh": 0.0, "parting_Cl1–Si2_Å": 2.68, "bonded": "Cl to 1 Si; Si to 1 Co and 2 Si"}, "after": {"eV_against_the_top_on_the_structures_mesh": -0.38, "parting_Cl1–Si2_Å": 3.86, "bonded": "Cl to 1 Si; Si to 1 Co and 2 Si; I to 1 Si"}}, "at_the_top": {"bonds_to_the_slab_Å": {"Cl1–Si(s)": [2.27], "Si2–Co(s)": [2.26], "Si2–Si(s)": [2.42, 2.43]}, "own_bonds_Å": {"Cl1–Si2": 2.68, "Si2–I3": 2.46}, "bader_charge_e": -0.39, "bader_charges_e": {"Cl1": -0.64, "Si2": 0.65, "I3": -0.4}, "work_function_eV": {"clean": 5.15, "with_it": 5.05}, "d_band_centre_of_the_bonded_atoms_when_clean_eV": -1.26, "largest_move_of_a_slab_atom_Å": 0.12, "wavenumbers_cm-1": "111i 23 29 80 82 143 176 223 424", "structure_Å": "Cl1 0.00 0.00 2.13; Si2 -2.24 -1.30 1.44; I3 -3.11 -1.79 3.69; Si(s) 0.75 0.43 0.02; Co(s) -2.99 -1.73 -0.65; Si(s) -1.01 -2.87 0.06; Si(s) -2.99 0.56 0.06"}}, "run_times": ["a search for a fragment's poses with the learned potential PET-MAD (111 atoms): 466 s on 16 vCPUs (AMD EPYC).", "a search for a step's saddles with the learned potential PET-MAD (111 atoms): 1,173 s on 16 vCPUs (AMD EPYC).", "rev-vdW-DF2 search for a saddle and its ends in our DFT code, with the learned potential PET-MAD choosing the steps, 2 runs (111 atoms): 732 to 1,153 s each on 16 vCPUs (AMD EPYC, Intel Xeon).", "rev-vdW-DF2 relaxation of a slab in our DFT code (108 atoms): 32 s on 16 vCPUs (AMD EPYC).", "rev-vdW-DF2 single point on a slab in our DFT code, with a search for lower electronic states, 3 runs (108 to 111 atoms): 19 to 888 s each on 16 vCPUs (AMD EPYC, Intel Xeon).", "r²SCAN+rVV10 single point on a slab in our DFT code, with a search for lower electronic states, 2 runs (108 to 111 atoms): 115 to 273 s each on 16 vCPUs (AMD EPYC, Intel Xeon).", "optB88-vdW single point on a slab in our DFT code, with a search for lower electronic states, 2 runs (108 to 111 atoms): 45 to 48 s each on 16 vCPUs (AMD EPYC).", "RPBE single point on a slab in our DFT code, with a search for lower electronic states, 2 runs (108 to 111 atoms): 34 to 46 s each on 16 vCPUs (AMD EPYC).", "searches for saddles and their ends with a learned potential, and not DFT (111 atoms): 5 s on one shared H100.", "rev-vdW-DF2 force constants of an adsorbate by finite differences in our DFT code (111 atoms): 224 s on 16 vCPUs (AMD EPYC)."]}